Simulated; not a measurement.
{"formula": "K2Be(SO4)2·2H2O", "space_group": "P2_1/c", "property": "elastic stiffness", "method": {"name": "r²SCAN, from the stresses under strains of about 1% with the atoms relaxed, at 0 K", "program": "dft", "known_error": "In our tests of r²SCAN on semiconductors and insulators without moments, the bulk modulus was typically 6% from the measured one (167 crystals), and the shear modulus 4%, mostly too high (57)."}, "notes": ["The constants are the independent ones, in Voigt's notation, with x along a and y in the plane of a and b.", "The first three moduli are a polycrystal's, as Hill's means of Reuss's and Voigt's bounds, and they give the sound speeds and the Debye temperature. The hydrostatic bulk modulus is a single crystal's, in the limit of zero pressure. The minimum conductivity is Cahill's estimate of what vibrations alone would carry in the same solid fully disordered, at high temperature, and isn't the crystal's.", "An elastically stable crystal can still have unstable vibrations.", "The remaining notes are on the crystal's structure and ground state.", "The gap in r²SCAN is typically 20 to 30% too narrow, by our tests."], "values": {"bulk_modulus_GPa": 30.0, "shear_modulus_GPa": 14.0, "young_modulus_GPa": 36.4, "poisson_ratio": 0.3, "elastically_stable": true, "elastic_constants_GPa": {"C11": 48.2, "C12": 24.0, "C13": 12.3, "C22": 57.8, "C23": 13.7, "C33": 65.0, "C44": 9.7, "C55": 11.5, "C66": 14.3, "C15": 3.4, "C25": 1.1, "C35": -6.7, "C46": 1.8}, "density_g_per_cm3": 2.25, "hydrostatic_bulk_modulus_GPa": 29.9, "bulk_modulus_bounds_GPa": [29.9, 30.1], "shear_modulus_bounds_GPa": [12.9, 15.2], "universal_anisotropy_index": 0.88, "bulk_over_shear_modulus": 2.14, "young_moduli_along_x_y_z_GPa": [36.3, 44.9, 55.7], "linear_compressibilities_along_x_y_z_per_TPa": [13.2, 9.13, 11.1], "longitudinal_sound_speed_km_per_s": 4.65, "transverse_sound_speed_km_per_s": 2.5, "mean_sound_speed_km_per_s": 2.79, "debye_temperature_K": 360, "minimum_lattice_thermal_conductivity_W_per_m_K": 1.0}, "structure": {"cell": {"a": 11.109, "b": 11.551, "c": 7.281, "beta": 95.92}, "sites": [["K", "4e", 0.0917, 0.2413, 0.4771], ["K", "4e", 0.3891, 0.0982, 0.8227], ["Be", "4e", 0.233, 0.583, 0.9097], ["H", "4e", 0.0892, 0.5171, 0.6968], ["H", "4e", 0.1883, 0.5854, 0.5951], ["H", "4e", 0.2948, 0.7293, 0.3868], ["H", "4e", 0.4074, 0.6869, 0.9631], ["S", "4e", 0.1259, 0.5531, 0.2473], ["S", "4e", 0.3663, 0.1134, 0.3299], ["O", "4e", 0.01, 0.5948, 0.3059], ["O", "4e", 0.1294, 0.0732, 0.7414], ["O", "4e", 0.1353, 0.6039, 0.059], ["O", "4e", 0.1497, 0.5801, 0.711], ["O", "4e", 0.229, 0.5966, 0.3752], ["O", "4e", 0.269, 0.1867, 0.2406], ["O", "4e", 0.3101, 0.0312, 0.4611], ["O", "4e", 0.3251, 0.6906, 0.8963], ["O", "4e", 0.4254, 0.0458, 0.1954], ["O", "4e", 0.4521, 0.1852, 0.4491]], "relaxed_in": "r²SCAN", "starting_structure": "a calculated one from the Materials Project"}, "ground_state": {"method": "r²SCAN", "program": "dft", "energy_above_hull_meV_per_atom": 0, "magnetic_order": "none"}, "run_times": {"this_property": ["r²SCAN relaxation in a fixed cell for the elastic constants, 9 runs (76 atoms, 24 k-points): from 22 s (3 steps) to 2.8 min (7 steps) on 16 vCPUs (Intel Xeon), summing to 14 min."]}}